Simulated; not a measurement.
{"formula": "CaLaIrGe2", "space_group": "C2/m", "property": "Bader charges", "method": {"name": "r²SCAN, with Bader's analysis of the density", "program": "our DFT code", "known_error": "In our tests on over 100 crystals, our DFT code's and VASP's mean charges of an element differed by 0.01 e in the median, and by about 0.3 e at most, in perchlorates, where our DFT code's match a calculation with all the electrons."}, "notes": ["Sites are numbered by element in the order of the structure's list, and are given only where an element's atoms differ by 0.05 e or more.", "A Bader charge is not an oxidation state: in a salt it's usually smaller, and in an alloy it also counts how the atoms share the space.", "Our own script averages the atoms' charges, and gives any maximum of the density on a bond between two like atoms of a non-metal or metalloid to those atoms.", "Electrons between the atoms, as in an electride, count as an atom's unless the density has a maximum there.", "The values leave out spin–orbit coupling."], "structure": {"cell": {"a": 11.037, "b": 4.313, "c": 11.003, "beta": 116.34}, "sites": [["Ca", "4i", 0.097, 0, 0.4002], ["La", "4i", 0.2913, 0, 0.8496], ["Ir", "4i", 0.4337, 0, 0.184], ["Ge", "4i", 0.0353, 0, 0.9077], ["Ge", "4i", 0.3879, 0, 0.3865]], "relaxed_in": "r²SCAN", "starting_structure": "a calculated one from the Open Quantum Materials Database"}, "values": {"mean_charges_e": {"Ca": 1.37, "La": 1.59, "Ir": -1.41, "Ge": -0.78}, "charges_of_unlike_sites_e": {"Ge1": -0.44, "Ge2": -1.12}, "mean_basin_volumes_Å3": {"Ca": 14.8, "La": 22.2, "Ir": 27.9, "Ge": 26.2}}, "ground_state": {"method": "r²SCAN", "program": "our DFT code", "energy_above_hull_meV_per_atom": 37, "magnetic_order": "none"}, "run_times": {"this_property": ["Our DFT code, r²SCAN single point with Bader charges (10 atoms, 450 k-points): 15 s on 16 vCPUs (AMD EPYC)."]}}